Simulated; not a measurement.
{"molecule": "PH2(tBu)", "what": "The cross section and rate for the ionisation of (tert-butyl)phosphine by electrons, with its polarisability, in the gas", "formula": "C4H11P", "ligands": {"tBu": "tert-butyl"}, "about": "Each species is calculated as one molecule in vacuum, in its lowest form found. Molecules are chosen to fill series, and some have never been made.", "series": ["The ions of MH2(tBu), in the gas", "The ions of P(tBu)X2, in the gas", "The ions of PH2X, in the gas", "The ions of PHₙ(tBu), in the gas"], "method": {"structure": "The lowest form found of the neutral, a singlet, from starts that the learned potential OrbMol-v2 proposed. It was relaxed in ωB97X-D3(BJ), in PySCF.", "cross_section": "The binary-encounter-Bethe (BEB) model of Kim and Rudd (Phys. Rev. A 50, 3954), a formula with no fitted constant, on the binding and kinetic energies of Hartree–Fock orbitals from PySCF 2.15.1. Those are in def2-TZVP. The level with the largest share (96%) of the orbital that ωB97X-D3(BJ)'s ion lacks is moved to ωB97M-V's vertical ionisation energy, as is any that lies above that, and the others keep Hartree–Fock's energies, which are often too deep. The rates depend strongly on those levels, so they're rougher than the peak. It's the total over all the ions that a collision gives, but leaves out excitation followed by autoionisation. Orbitals of like energies are listed together. Atoms beyond Ne have that basis uncontracted, and SBKJC core potentials, after Huo and Kim (Chem. Phys. Lett. 319, 576). Ionisation from those cores is left out.", "on_G₀W₀'s_levels": "The same sum, on ωB97X-D3(BJ)'s orbitals in that basis, with their binding energies from PySCF's G₀W₀ (density-fitted, by analytic continuation), and with no level moved. Each estimates a band of the photoelectron spectrum, without spin–orbit coupling, though beyond about 20 eV a real band often breaks up into satellites. Levels that DFT puts deeper than 40 eV only keep DFT's energies, and are marked so. A level's make-up is Löwdin's, in the free atoms' orbitals.", "dipole_and_polarisability": "ωB97M-V without its VV10 term, in PySCF, with all electrons in x2c-TZVPPall and diffuse functions. The polarisability is the electronic part alone, from the dipole in small static fields."}, "checks_against_measurements": ["On 13 measured peak cross sections of main-group molecules (etchants, CO2 and halides of Si, Ga, Ge and Sn), BEB on Hartree–Fock's levels is off by a mean of 1.54 Å² (20.6%), and it misses the limits that were set beforehand (20% in values, 50% in their differences, and 85% of those with the right sign). Its mean signed error is -9.8%, and its largest is 3.71 Å². Its differences between related molecules are 38% off, and 10 of the 11 that are clearly not zero have the right sign. On those 13, BEB on G₀W₀'s levels is off by 22.7%, and misses the limits too. On 7 more (alcohols, oxides of nitrogen and C2H2), which are too few to judge, the two are off by 12.5% and 20.6%, or 16.1% and 19.5% with a rough value for SiMe4.", "The rates, and the cross sections away from the peak, aren't checked.", "On 240 measured photoelectron bands up to 20 eV, of 50 small closed-shell molecules with no metal (matched in order), G₀W₀ is off by a mean of 0.24 eV (1.6%) and at most 1.0 eV, which passes the limit of 3% that was set beforehand. On 58 measured first bands of closed shells, many with heavy atoms, G₀W₀ is off by a mean of 0.15 eV (1.3%) and at most 0.5 eV, which passes the limit of 3% that was set beforehand. Radicals' aren't checked.", "On 16 measured polarisabilities (of hydrides, halides, three metallocenes and OsO4), ωB97M-V is off by a mean of 0.31 Å³ (3.6%), which passes the limit of 6% that was set beforehand, as do its trends. It had no case like this one, so this counts as unchecked."], "vertical_ionisation_energy_eV": {"ωB97M-V": 9.23, "PBE0-D3(BJ)": 9.05, "r²SCAN-D4": 8.99, "B2GP-PLYP-D3(BJ)": 9.15, "CCSD(T)": 9.3}, "Hartree–Fock_orbitals_[binding_eV,kinetic_eV,electrons]": [[9.6, 18.5, 2, "moved to the ionisation energy"], [11.8, 27.3, 2], [12.9, 32.9, 4], [13.6, 21.1, 2], [14.1, 28.3, 2], [14.9, 25.6, 4], [16.4, 25.0, 4], [16.7, 23.1, 2], [19.7, 30.5, 2], [23.1, 17.1, 2], [25.4, 34.6, 4], [29.9, 33.0, 2], [305.5, 435.9, 8]], "BEB_cross_section_Å²": {"10 eV": 0.166, "12 eV": 0.622, "15 eV": 1.94, "20 eV": 5.3, "30 eV": 10.2, "50 eV": 14.1, "70 eV": 14.8, "100 eV": 14.3, "200 eV": 11.1, "500 eV": 6.38, "1000 eV": 3.84}, "its_peak": {"eV": 70, "Å²": 14.8}, "BEB_rate_coefficient_for_Maxwellian_electrons_m³_per_s": {"kT = 2 eV": {"value": 3.7e-16, "with_the_methods'_highest_and_lowest_ionisation_energies": [3.6e-16, 4.1e-16]}, "kT = 3 eV": {"value": 2.9e-15, "with_the_methods'_highest_and_lowest_ionisation_energies": [2.9e-15, 3.1e-15]}, "kT = 5 eV": {"value": 1.9e-14, "with_the_methods'_highest_and_lowest_ionisation_energies": [1.9e-14, 2e-14]}, "kT = 10 eV": {"value": 1e-13, "with_the_methods'_highest_and_lowest_ionisation_energies": [1e-13, 1e-13]}}, "on_G₀W₀'s_levels": {"G₀W₀_levels_[binding_eV,kinetic_eV,electrons,make-up]": [[9.4, 19.3, 2, "69% P 3p"], [11.2, 27.8, 2, "43% C 2p, 26% H 1s"], [12.1, 33.6, 4, "70% C 2p, 26% H 1s"], [12.9, 21.8, 2, "51% H 1s, 28% P 3p"], [13.3, 29.0, 2, "56% C 2p, 42% H 1s"], [14.1, 25.8, 4, "56% C 2p, 36% H 1s"], [15.3, 25.5, 4, "64% C 2p, 28% H 1s"], [15.6, 23.5, 2, "57% C 2p, 29% H 1s"], [17.9, 32.3, 2, "32% C 2p, 31% H 1s"], [20.5, 16.6, 2, "41% P 3s, 26% H 1s"], [22.5, 35.4, 4, "48% C 2s, 33% H 1s"], [25.7, 33.4, 2, "63% C 2s"], [279.6, 435.5, 8, "99% C 1s", "DFT's"]], "BEB_cross_section_Å²": {"10 eV": 0.119, "12 eV": 0.615, "15 eV": 2.36, "20 eV": 6.23, "30 eV": 11.7, "50 eV": 15.8, "70 eV": 16.4, "100 eV": 15.6, "200 eV": 12.0, "500 eV": 6.9, "1000 eV": 4.14}, "its_peak": {"eV": 68, "Å²": 16.4}, "BEB_rate_coefficient_for_Maxwellian_electrons_m³_per_s": {"kT = 2 eV": 4e-16, "kT = 3 eV": 3.3e-15, "kT = 5 eV": 2.2e-14, "kT = 10 eV": 1.2e-13}, "agreement": "Its first level, at 9.41 eV, is 2% above ωB97M-V's vertical ionisation energy. Its peak is 10% above that on Hartree–Fock's levels, and its rate at kT = 3 eV is 14% above theirs."}, "in_ωB97M-V": {"dipole_moment_D": 1.2, "mean_polarisability_Å³": 11.8}, "atoms_in_ωB97X-D3(BJ)_Å": "P 0.000 0.000 0.000; H -0.576 -0.170 1.288; H 1.190 0.590 0.503; C -0.846 2.624 0.639; C -0.887 1.571 -0.473; C -0.203 2.111 -1.737; C -2.341 1.190 -0.787; H -1.380 3.538 0.324; H -1.325 2.253 1.559; H 0.190 2.905 0.886; H -0.719 3.019 -2.093; H -0.219 1.369 -2.551; H 0.849 2.378 -1.541; H -2.394 0.432 -1.585; H -2.850 0.785 0.102; H -2.904 2.078 -1.122", "run_times": ["ωB97X-D3(BJ) relaxations of a neutral species, with its vibrations, and its single points in four functionals and with spin–orbit coupling, and its ions at that structure, its Hartree–Fock orbitals and its dipole in small fields, in PySCF (16 atoms): 421 s on 4 vCPUs (AMD EPYC).", "ωB97X-D3(BJ) single points of a neutral and its cation, with the neutral's Hartree–Fock orbitals and G0W0 levels, in PySCF (16 atoms): 56 s on 4 vCPUs (Intel Xeon)."]}